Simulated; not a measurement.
{"formula": "Bi2Sn4Se7", "space_group": "C2/m", "property": "Seebeck coefficient against doping and temperature", "of": {"carriers": "electrons"}, "method": {"name": "Boltzmann equation at a constant relaxation time, on r²SCAN's bands with spin–orbit coupling and without rVV10", "program": "The DFT code and BoltzTraP2 26.3.1", "known_error": "In our tests on six undoped semimetals at 300 K, it had the wrong sign in four, and missed the measured coefficients by 9 to 177 μV/K. In later tests with the DFT code on ScAs and WSi₂, whose bands overlap by over 1 eV, it had the right signs, and missed their small coefficients by up to 7 μV/K. Our only test on a doped crystal whose bands overlap by over 0.1 eV in r²SCAN was Cu₃SbSe₄, which is really a semiconductor, and there it missed measured coefficients by up to 340 μV/K. Our checks add no k-points between the lines that a note describes, so a value can occasionally be off by several times what they show, above all where many bands cross near an edge, as in a supercell."}, "notes": ["Each mass is that of one parabolic band with as many electrons and the same conductivity or Seebeck coefficient. Those are of the electrons alone, and count the undoped crystal's own among them.", "The values without an axis are for grains of all orientations side by side. In so low a symmetry the axes are the conductivity's principal ones, which are found anew at each doping and temperature.", "While one sign of carrier conducts, the coefficient depends on how the relaxation time changes with energy, and not on its length. The second set of values has scattering in proportion to the density of states, which in doped crystals missed measurements by more, nearly always falling short, and sometimes had the wrong sign. Among undoped semimetals it had the measured sign in CoSi, NbP, NbAs, TaAs and ScAs, but on r²SCAN's bands not in Fe₂VAl.", "Doping only moves the Fermi level in the static crystal's bands, which is crude at 10²¹ per cm³. Phonon drag and polarons are left out, and whether the crystal can be so doped or so heated isn't calculated."], "caution": "Some of these results are doubtful; see the notes after them.", "values": {"net_doping_per_cm3": [1e+18, 1e+19, 1e+20, 1e+21], "seebeck_coefficient_microvolt_per_K": {"300 K": [-55, -64, -92, -12], "600 K": [-47, -50, -72, -39], "900 K": [-40, -41, -54, -62]}, "seebeck_coefficient_with_scattering_by_density_of_states_microvolt_per_K": {"300 K": [-28, -28, -24, -27], "600 K": [-34, -34, -36, -37], "900 K": [-36, -37, -40, -43]}, "seebeck_coefficient_by_axis_microvolt_per_K": {"best conducting": {"300 K": [-68, -76, -93, -9], "600 K": [-50, -53, -74, -33], "900 K": [-38, -39, -52, -52]}, "second": {"300 K": [-70, -79, -104, -17], "600 K": [-85, -86, -98, -53], "900 K": [-92, -93, -99, -84]}, "third": {"300 K": [34, 25, -53, -16], "600 K": [37, 33, 0, -41], "900 K": [43, 41, 24, -55]}}, "conductivity_over_relaxation_time_1e18_per_ohm_m_s": {"300 K": [12, 12, 19, 61], "600 K": [21, 21, 24, 57], "900 K": [29, 29, 30, 55]}, "conductivity_over_relaxation_time_by_axis_1e18_per_ohm_m_s": {"best conducting": {"300 K": [22, 23, 37, 120], "600 K": [40, 40, 45, 110], "900 K": [54, 55, 57, 100]}, "second": {"300 K": [8.3, 8.6, 15, 49], "600 K": [15, 15, 18, 48], "900 K": [20, 20, 22, 48]}, "third": {"300 K": [4.6, 4.5, 5.1, 16], "600 K": [8.1, 8.1, 7.9, 15], "900 K": [11, 11, 11, 15]}}, "undoped_seebeck_coefficient_microvolt_per_K": {"300 K": -54, "600 K": -47, "900 K": -40}, "undoped_seebeck_coefficient_with_scattering_by_density_of_states_microvolt_per_K": {"300 K": -29, "600 K": -34, "900 K": -36}, "undoped_seebeck_coefficient_by_axis_microvolt_per_K": {"best conducting": {"300 K": -68, "600 K": -50, "900 K": -38}, "second": {"300 K": -68, "600 K": -84, "900 K": -92}, "third": {"300 K": 35, "600 K": 37, "900 K": 43}}, "undoped_conductivity_over_relaxation_time_1e18_per_ohm_m_s": {"300 K": 12, "600 K": 21, "900 K": 29}, "undoped_conductivity_over_relaxation_time_by_axis_1e18_per_ohm_m_s": {"best conducting": {"300 K": 22, "600 K": 40, "900 K": 54}, "second": {"300 K": 8.3, "600 K": 15, "900 K": 20}, "third": {"300 K": 4.6, "600 K": 8.1, "900 K": 11}}, "undoped_carriers_of_each_sign_per_cm3": {"300 K": 3.8e+19, "600 K": 1.2e+20, "900 K": 2.2e+20}, "fermi_level_above_the_conduction_band_bottom_eV": {"300 K": [0.04, 0.05, 0.08, 0.24], "600 K": [0.04, 0.04, 0.07, 0.24], "900 K": [0.04, 0.04, 0.06, 0.24]}, "conductivity_mass_in_electron_masses": {"300 K": [0.15, 0.15, 0.18, 0.46], "600 K": [0.25, 0.25, 0.27, 0.5], "900 K": [0.35, 0.35, 0.36, 0.54]}, "seebeck_mass_in_electron_masses": {"300 K": [0.99, 1.0, 1.1, 0.39], "600 K": [1.0, 1.0, 1.0, 0.7], "900 K": [0.97, 0.97, 0.97, 0.84]}, "highest_power_factor_over_relaxation_time_1e10_W_per_m_K2_s": {"300 K": 18, "600 K": 21, "900 K": 23}, "doping_at_that_power_factor_per_cm3": {"300 K": 2e+20, "600 K": 4e+20, "900 K": 7e+20}, "seebeck_coefficient_at_that_power_factor_microvolt_per_K": {"300 K": -85, "600 K": -78, "900 K": -70}, "overlap_of_these_bands_eV": 0.12}, "structure": {"cell": {"a": 13.391, "b": 5.937, "c": 9.414, "beta": 98.72}, "sites": [["Bi", "4i", 0.2109, 0, 0.1452], ["Sn", "4i", 0.0744, 0, 0.7337], ["Sn", "4i", 0.3586, 0, 0.5577], ["Se", "2a", 0, 0, 0], ["Se", "4i", 0.1475, 0, 0.4314], ["Se", "4i", 0.2819, 0, 0.8661], ["Se", "4i", 0.4202, 0, 0.2858]], "relaxed_in": "r²SCAN+rVV10", "starting_structure": "a calculated one from the Materials Project"}, "ground_state": {"method": "r²SCAN+rVV10", "program": "dft", "energy_above_hull_meV_per_atom": 58, "magnetic_order": "none"}, "notes_on_the_results": {"notes": ["The undoped crystal's own electrons and holes change the coefficient by 10 μV/K or more up to 10²⁰ per cm³ at 300 K, up to 10²⁰ at 600 K and up to 10²¹ at 900 K, and the second set's often at heavier doping and lower temperature too. Those values hang on the overlap, and on giving electrons and holes the same relaxation time. r²SCAN can close a real gap. HSE06 gives these bands no gap.", "The bands have an overlap of 0.12 eV, against an overlap of 0.18 eV without spin–orbit coupling. A narrow gap or an overlap can change much with the method, and these results with it.", "Within 0.3 eV of their bottom, the conduction bands have minima at the zone-boundary point k = (0.5, 0.5, 0) (2 valleys), at a point near k = (0.61, 0.33, −0.56) (4 valleys, 0.03 eV higher) and at a point near k = (0.79, 0.37, 0.25) (2 valleys, 0.05 eV higher). Here k is in the reciprocal axes of the conventional cell. Valleys with a barrier of under 15 meV between them count as one. Where two bands cross, the interpolation can make the crossing look like a valley.", "The sums count the calculated bands' states within 1.2 eV of the band edges, with BoltzTraP2's limit on the Fermi function's argument (fd._FD_XMAX) set to 60. For the second set, our script finds the mean squared velocity at each energy in bins of 0.005 meV, on up to eight randomly shifted k-meshes.", "BoltzTraP2 interpolated the bands from 3,479 k-points that symmetry leaves distinct, and misses further points near the edges by about 1 meV. The crystal's lattice planes lie up to 9.3 Å apart, so each k-point near a band edge was put on a line of 16 across the zone, at right angles to those planes. As a check, the sums were repeated with lines of half as many, and with a Fourier series that is smoother from one line to the next, and on a coarser mesh of the interpolated bands, each time with other random shifts. That changes the given tables of Seebeck coefficients and conductivities by 3% or less, with a coefficient's size taken as at least 86 μV/K and at most 500.", "If the real crystal has a gap, even HSE06 may leave it too narrow or closed, since the structure was relaxed without one, which can move the bonds that set it.", "The undoped values hang on the overlap, and the coefficient above all on the assumption that electrons and holes have the same relaxation time.", "The highest power factor is sought among the dopings of 10¹⁷ to 10²¹ per cm³ that give the coefficient the carriers' own sign, and leave the Fermi level within 0.5 eV of the overlap. At 300, 600 and 900 K its coefficient is under 100 μV/K in size, so the carriers' own conduction of heat would leave a poor thermoelectric.", "The remaining notes are on the crystal's structure and ground state.", "The ground state's bands, in r²SCAN+rVV10, touch or overlap only slightly, and that functional can close a real gap."]}, "run_times": {"this_property": ["r²SCAN single point, 3 runs (13 atoms): from 8 s (30 k-points) to 33 s (240 k-points) on 4 vCPUs, summing to 59 s.", "r²SCAN single point with band energies, 2 runs (13 atoms, 120 k-points): 26 s (bands at 37 k-points) and 2.5 min (bands at 164 k-points) on 4 vCPUs.", "r²SCAN+SOC single point with band energies, 6 runs (13 atoms, 162 k-points): from 57 s (bands at 134 k-points) to 2.9 min (bands at 137 k-points) on 16 vCPUs, summing to 9.7 min.", "r²SCAN+SOC single point with band energies, 14 runs (13 atoms, 162 k-points): from 2.1 min (bands at 199 k-points) to 9.6 min (bands at 198 k-points) on 16 vCPUs (Intel Xeon), summing to 82 min.", "BoltzTraP2, band interpolation and Boltzmann transport, 2 runs (13 atoms, 9 bands, 3,479 irreducible k-points): 2.7 to 3.4 min each on 16 vCPUs.", "BoltzTraP2, band interpolation and Boltzmann transport, 2 runs (13 atoms, 9 bands): 1.9 min (3,479 irreducible k-points) and 2.5 min (2,599 irreducible k-points) on 4 vCPUs (AMD EPYC).", "BoltzTraP2, band interpolation and search for valleys (13 atoms, 9 bands, 712 irreducible k-points): 10 s on 4 vCPUs (AMD EPYC).", "Together these used 27 vCPU-hours."]}}